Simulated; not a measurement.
{"formula": "Ag2Pt2US6", "space_group": "C2/m", "property": "band gap", "method": {"name": "HSE06, without phonons or spin–orbit coupling, but for the values that name the coupling", "program": "dft", "known_error": "In our three tests on gaps that end in an empty f level, HSE06 without spin–orbit coupling lay 0 to 1.1 eV above the measured optical gap."}, "notes": ["The change that spin–orbit coupling makes to the gap is from HSE06 made self-consistent with it.", "Coordinates of k are in the reciprocal axes of the conventional cell.", "The remaining notes are on the crystal's structure and ground state.", "r²SCAN puts Cu's and Ag's filled d levels too high, so such a compound's gap is typically 0.6 to 1.1 eV too narrow, and can close."], "caution": "Some of these results are doubtful; see the notes after them.", "structure": {"cell": {"a": 6.89, "b": 10.105, "c": 6.953, "beta": 108.72}, "sites": [["Ag", "4g", 0, 0.1511, 0], ["Pt", "4h", 0, 0.3243, 0.5], ["U", "2c", 0, 0, 0.5], ["S", "4i", 0.3084, 0, 0.3114], ["S", "8j", 0.191, 0.1754, 0.7501]], "relaxed_in": "r²SCAN", "starting_structure": "a calculated one from the Alexandria database"}, "values": {"band_gap_eV": 0.39, "gap_type": "indirect", "valence_top_at": "zone-boundary point k = (0, 1, 0)", "conduction_bottom_at": "zone-boundary point k = (0, 1, 0.5)", "least_direct_gap_eV": 0.75, "least_direct_gap_at": "zone-boundary point k = (0, 1, 0)", "band_gap_with_spin_orbit_eV": 0.42, "least_direct_gap_with_spin_orbit_eV": 0.69}, "ground_state": {"method": "r²SCAN", "program": "dft", "energy_above_hull_meV_per_atom": 116, "band_gap_eV": 0.0, "band_gap_with_spin_orbit_eV": 0.0, "magnetic_order": "none"}, "notes_on_the_results": {"notes": ["In so narrow a gap the coupling may have inverted the bands, which this calculation doesn't check.", "The remaining notes are on the crystal's structure and ground state.", "Spin–orbit coupling takes the ground state's density of states at the Fermi level from 0.06 to 0.78 per eV per atom. So large a change may come from a sharp peak, and is then unreliable."]}, "run_times": {"this_property": ["HSE06 single point with band energies, 6 runs (11 atoms): from 78 s (30 k-points, bands at 6 k-points) to 4.5 min (84 k-points, bands at 6 k-points) on 16 vCPUs (Intel Xeon), summing to 15 min.", "HSE06 single point, 3 runs (11 atoms): from 26 s (30 k-points) to 2.5 min (84 k-points) on 16 vCPUs, summing to 4.0 min.", "HSE06+SOC single point with band energies, 2 runs (11 atoms, 45 k-points): 5.6 min (bands at 2 k-points) and 7.5 min (bands at 5 k-points) on 32 vCPUs (Intel Xeon).", "Together these used 12 vCPU-hours."]}}